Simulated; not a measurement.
{"formula": "Fe5Al3B2", "space_group": "P4/mbm", "property": "magnetic ground state among collinear orders", "method": {"name": "r²SCAN", "program": "dft", "known_error": "On metals of V to Ni other than oxides and halides in our tests, it told rightly whether a magnet has a net moment or is an antiferromagnet in 82 of 96, made strong magnets' net moments 14% too large on average, and gave moments to 13 of 22 that have no magnetic order. Its competing phases and elements may have used one too. Put on one zero, their energies agreed within 0.13 meV per atom in nine of ten, but about one magnetic run in fifty ended in another state."}, "notes": ["The moments are spins alone, and a site's is that within a sphere whose radius is about 0.4 of its atom's shortest bond.", "A label such as Fe1 counts that element's sites, in the structure's order.", "r²SCAN puts the magnetic metals Cr, Fe and Co too low in energy beside many of their compounds, so one that has been made can seem unstable, most of all where that element is among its competing phases.", "Plain r²SCAN's moments in the antiferromagnetic metals that we tested were about right where the measured ones are large, but 1 to 2 μB too high where those are about 2 μB or less. Plain r²SCAN also gives moments, small or large, to many metals that have no magnetic order."], "caution": "Some of these results are doubtful; see the notes after them.", "values": {"magnetic_order": "antiferromagnetic", "kind_of_order_is_decided_in_this_method": true, "net_moment_μB_per_formula_unit": 0.0, "site_moments_μB": {"Fe1": [1.67, -1.67], "Fe2": [1.86, -1.86]}, "list_of_orders": [{"order": "the ground state's order (spins opposed in none of the Fe1–Fe2 pairs at 2.51 Å, none of the Fe2–Fe2 pairs at 2.79 Å and all of the Fe1–Fe1 pairs at 2.87 Å)", "energy_meV_per_magnetic_atom": -68}, {"order": "spins opposed in half of the Fe1–Fe2 pairs at 2.51 Å, none of the Fe2–Fe2 pairs at 2.79 Å and none of the Fe1–Fe1 pairs at 2.87 Å", "energy_meV_per_magnetic_atom": -26}, {"order": "spins opposed in none of the Fe1–Fe2 pairs at 2.51 Å, all of the Fe2–Fe2 pairs at 2.79 Å and all of the Fe1–Fe1 pairs at 2.87 Å", "energy_meV_per_magnetic_atom": -11.2}, {"order": "parallel spins", "energy_meV_per_magnetic_atom": 0}, {"order": "spins opposed in all of the Fe1–Fe2 pairs at 2.51 Å, none of the Fe2–Fe2 pairs at 2.79 Å and none of the Fe1–Fe1 pairs at 2.87 Å", "energy_meV_per_magnetic_atom": 0.2}]}, "structure": {"cell": {"a": 8.658, "c": 2.866}, "sites": [["Fe", "2c", 0, 0.5, 0.5], ["Fe", "8j", 0.0664, 0.2182, 0.5], ["Al", "2a", 0, 0, 0], ["Al", "4g", 0.1773, 0.6773, 0], ["B", "4g", 0.3761, 0.8761, 0]], "relaxed_in": "r²SCAN", "starting_structure": "a calculated one from the Alexandria database"}, "ground_state": {"method": "r²SCAN", "program": "dft", "energy_above_hull_meV_per_atom": 114}, "notes_on_the_results": {"notes": ["By their coarse meshes of k-points, the list's energies can be several meV off.", "Spins are parallel out to 2.79 Å, and opposed in all of the Fe1–Fe1 pairs at 2.87 Å and in all of the Fe2–Fe2 pairs at 2.87 Å. The spins form alternating (001) layers, 2.9 Å apart.", "This is the lowest state found from 92 collinear starts. The list's distances and energies, per Fe, are from rougher runs with fewer k-points, on one structure close to the final one. With the two compared states relaxed and with the full k-points, this state lies 44 meV per Fe below the state that parallel spins led to. Some spins of a parallel start turned over by themselves, so there is no relaxed parallel state to compare with. The list leaves out further states, from +27 up."]}}